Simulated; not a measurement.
{"formula": "LiGe2MoO6", "space_group": "C2/c", "property": "electric field gradients and quadrupole couplings", "method": {"name": "r²SCAN+U (U = 2.7 eV on Mo)", "program": "dft", "known_error": "In our tests on 74 crystals, none a known magnet or with a U, 83 quadrupole couplings lay typically 10% from the measured ones, but small ones can be far off, and in four salts with nearly degenerate d orbitals Fe's Mössbauer splittings were mostly 1.6 to 3 times too large."}, "notes": ["The gradients are for atoms at rest. Vzz is the tensor's principal value of largest size. A coupling is the size of eQVzz/h, for the isotope's tabulated quadrupole moment Q (Stone, IAEA, INDC(NDS)-0833, 2021). A site's number counts its element's sites in the structure's order.", "The gradients are those of the magnetic state, whose order, uneven filling of the orbitals or slight distortion can give a site a gradient or an asymmetry that the structure's symmetry forbids. Where it makes a site's atoms differ, the largest is given. An NQR line leaves out the hyperfine field of that order, which would split it.", "The remaining notes are on the crystal's structure and ground state.", "The gap in r²SCAN+U may be too narrow, but a U on Mo or W can also open a gap in a crystal that is really a metal.", "r²SCAN+U can choose the wrong magnetic order, or give one to a crystal that really has none."], "caution": "Some of these results are doubtful; see the notes after them.", "values": {"sites": {"Li": {"Vzz_1e21_V_per_m2": -0.2, "asymmetry": 0.41, "Vzz_axis": "towards a neighbouring O", "isotope": "7Li", "quadrupole_coupling_size_MHz": 0.197, "highest_NQR_line_MHz": 0.101}, "Ge": {"Vzz_1e21_V_per_m2": -7.94, "asymmetry": 0.19, "isotope": "73Ge", "quadrupole_coupling_size_MHz": 37.6, "highest_NQR_line_MHz": 6.25}, "Mo": {"Vzz_1e21_V_per_m2": -2.32, "asymmetry": 0.79, "isotope": "95Mo", "quadrupole_coupling_size_MHz": 1.23, "highest_NQR_line_MHz": 0.338}, "O1": {"Vzz_1e21_V_per_m2": 8.89, "asymmetry": 0.58, "isotope": "17O", "quadrupole_coupling_size_MHz": 5.5, "highest_NQR_line_MHz": 1.56}, "O2": {"Vzz_1e21_V_per_m2": 10.8, "asymmetry": 0.44, "isotope": "17O", "quadrupole_coupling_size_MHz": 6.71, "highest_NQR_line_MHz": 1.94}, "O3": {"Vzz_1e21_V_per_m2": 11.1, "asymmetry": 0.84, "isotope": "17O", "quadrupole_coupling_size_MHz": 6.86, "highest_NQR_line_MHz": 1.86}}}, "structure": {"cell": {"a": 9.918, "b": 9.057, "c": 5.295, "beta": 103.58}, "sites": [["Li", "4e", 0, 0.2662, 0.25], ["Ge", "8f", 0.1968, 0.4076, 0.7687], ["Mo", "4e", 0, 0.9077, 0.25], ["O", "8f", 0.1196, 0.0893, 0.1423], ["O", "8f", 0.1191, 0.2512, 0.619], ["O", "8f", 0.1427, 0.4393, 1.0604]], "relaxed_in": "r²SCAN+U (U = 2.7 eV on Mo)", "starting_structure": "a calculated one from the Alexandria database"}, "ground_state": {"method": "r²SCAN+U", "program": "dft", "energy_above_hull_meV_per_atom": 0, "magnetic_order": "antiferromagnetic"}, "notes_on_the_results": {"notes": ["Where the asymmetry is near 1, Vzz's sign and axis say little.", "The remaining notes are on the crystal's structure and ground state.", "A U works against bonds between atoms of Mo or W, and favours moments in their place. In this crystal, atoms of Mo or W have moments, and their polyhedra share edges or faces. Not all such neighbours really bond. But if these do, their moments, their couplings and the gap may be false, and a form with shorter bonds may be more stable. An oxide may also seem much more stable than it is: of 36 with such moments, the U lowered the energy above the hull in 28, and by over 100 meV per atom in 11."]}, "run_times": {"this_property": ["r²SCAN+U single point with electric field gradients (20 atoms, 180 k-points, spin-polarised): 45 s on 16 vCPUs (Intel Xeon)."]}}